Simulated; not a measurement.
{"material": "amorphous Zn₅₈Ga₂₄Si₁₈ oxide", "nominal_atomic_percent": {"Ga": 10.43, "O": 56.52, "Si": 7.83, "Zn": 25.22}, "how_its_cells_were_made": "The learned potential PET-MAD-S 1.6 cooled 6 melts of about 100 atoms (starting temperature 2800 to 3900 K) at 62 to 85 K/ps, with its pressure corrected to DFT's, to 45% of their starting temperature, and then to 300 K in a few ps. VASP, in r²SCAN+rVV10 without spin, then relaxed each glass's atoms and volume at 0 K. Springs kept the hot anions from pairing. So fast a quench leaves more disorder than a real glass has, and the composition may really crystallise or unmix.", "cell": "Number 4 of 6. One cell's values scatter about the glass's.", "atoms_in_the_cell": {"Ga": 12, "O": 58, "Si": 7, "Zn": 26}, "structure": {"method": "A learned potential's quench, last relaxed in r²SCAN+rVV10 by our DFT code.", "cubic_cell_side_angstrom": 10.785, "positions_angstrom": {"Ga": [[2.77, 1.47, 6.05], [0.6, 10.17, 6.79], [6.83, 0.84, 7.12], [4.75, 3.37, 7.13], [7.48, 6.43, 4.66], [5.83, 4.21, 9.99], [2.33, 0.96, 1.0], [5.18, 2.7, 1.87], [1.22, 1.61, 8.92], [1.46, 4.19, 7.48], [9.02, 4.65, 3.08], [1.5, 0.03, 3.8]], "O": [[7.75, 4.6, 4.45], [3.12, 9.99, 3.9], [9.78, 2.92, 3.48], [4.34, 2.11, 5.11], [5.53, 1.9, 7.97], [0.21, 6.66, 5.17], [3.6, 7.13, 10.2], [10.2, 4.42, 10.74], [10.43, 1.0, 9.48], [4.63, 7.51, 7.44], [3.65, 0.07, 6.81], [1.69, 1.71, 4.54], [10.06, 6.91, 7.92], [2.93, 9.78, 1.01], [6.13, 10.15, 4.05], [2.01, 6.85, 2.99], [9.0, 0.34, 2.99], [7.66, 8.77, 1.88], [10.22, 8.4, 2.39], [0.83, 0.27, 2.03], [6.04, 7.62, 4.98], [6.18, 7.53, 10.64], [7.86, 0.58, 8.74], [6.36, 9.84, 6.69], [2.91, 3.06, 7.11], [8.04, 4.49, 1.57], [1.83, 5.14, 0.6], [1.68, 8.85, 7.5], [4.27, 4.04, 2.72], [10.72, 5.43, 2.81], [1.3, 3.47, 9.25], [2.11, 5.84, 7.59], [10.69, 3.92, 6.57], [3.96, 1.26, 1.87], [9.12, 6.98, 0.49], [4.48, 9.72, 9.4], [7.67, 8.15, 8.79], [5.04, 5.26, 0.44], [7.49, 1.89, 5.83], [4.38, 7.23, 1.93], [8.44, 6.64, 3.14], [5.17, 4.51, 5.72], [0.36, 9.98, 4.98], [1.1, 2.53, 0.92], [7.8, 6.31, 6.51], [5.05, 4.72, 8.42], [1.16, 1.1, 7.16], [8.75, 2.28, 0.39], [9.75, 9.92, 7.64], [7.71, 4.53, 9.8], [5.69, 2.63, 0.07], [6.5, 10.72, 0.6], [1.82, 4.63, 4.51], [2.62, 1.0, 9.9], [0.9, 8.16, 10.72], [8.27, 8.86, 5.22], [9.34, 9.68, 10.3], [6.4, 1.99, 3.07]], "Si": [[9.35, 10.71, 9.01], [8.81, 7.67, 1.95], [0.96, 3.9, 0.05], [6.65, 9.15, 5.2], [4.84, 6.87, 0.43], [1.0, 5.95, 3.96], [8.68, 3.9, 0.24]], "Zn": [[5.71, 6.19, 6.57], [7.73, 6.52, 9.88], [7.43, 9.12, 10.73], [4.67, 10.4, 0.55], [10.1, 1.72, 1.87], [8.66, 8.14, 7.11], [10.2, 7.73, 9.61], [8.42, 1.68, 4.22], [0.95, 7.18, 6.88], [9.48, 5.37, 6.72], [9.59, 9.5, 3.95], [5.82, 8.63, 8.55], [3.28, 5.44, 1.96], [3.55, 9.01, 6.96], [4.6, 0.61, 3.85], [3.58, 3.83, 4.47], [6.36, 3.21, 4.69], [3.2, 8.55, 2.65], [3.66, 6.17, 8.58], [7.17, 1.44, 10.41], [2.67, 8.82, 10.08], [4.12, 0.66, 8.62], [7.18, 10.67, 2.45], [0.03, 9.62, 0.95], [0.73, 6.68, 1.28], [0.42, 3.17, 4.79]]}}, "density": {"method": "The volume that VASP's r²SCAN+rVV10 gave after the learned potential's quench.", "known_error": "It was 4% from the measured density (root mean square) in 45 oxide glasses and dense films.", "g_per_cm3": 4.85}, "thermal_conductivity": {"method": "Calculated by the harmonic theory of Allen and Feldman, in r²SCAN+rVV10 without spin, by our plane-wave PAW DFT code. That relaxed the cell's atoms again at its volume, to 0.003 eV/Å, and found its force constants by perturbation theory, at 500 eV and Γ. They were interpolated to 4×4×4 wavevectors, with the long-ranged forces of the Born charges. A mode's diffusivity sums its couplings to the others by the heat flux, and we gave that sum's delta function a Gaussian's standard deviation of 1 meV, which is four spacings of the lower half of the modes. The modes have Bose–Einstein statistics, and the structure is frozen at every temperature. Anharmonicity, the long free paths of sound waves, any electrons' heat and a film's interfaces are left out.", "known_error": "It usually reads low, and it failed its check on films. For about 55 bulk oxide glasses at room temperature, it gave a median 0.8 of the measured value, and 0.65 to 1.1 for eight in ten. About a quarter of those were measured as diffusivities, which we multiplied by our own heat capacities. For 19 oxide and nitride films the median was 0.8 too, but that range was 0.5 to 1.6, and it predicted the changes between one laboratory's films no better than assuming none. In–Zn and In–Ga–Zn oxides read 0.45 to 0.75, and no oxide of Hf or Zr could be checked. Other temperatures are nearly unchecked, and the cold values can be much lower still, as Si₃N₄'s was at 100 K.", "at_300_k_w_per_m_k": 0.721, "along_x_y_and_z_at_300_k_w_per_m_k": [0.715, 0.748, 0.699], "by_temperature_w_per_m_k": {"100 K": 0.439, "150 K": 0.559, "200 K": 0.635, "250 K": 0.686, "300 K": 0.721, "400 K": 0.763, "500 K": 0.787, "600 K": 0.801}}, "dielectric_response": {"method": "Perturbation theory in r²SCAN+rVV10 by our DFT code, on a shifted 2×2×2 mesh, with the ions' part from the harmonic modes at Γ. One soft mode can dominate that part in a cell.", "known_error": "These weren't themselves checked against measurements. In 356 oxide cells both constants were a median 2% above those of a method in VASP, whose static constant erred by about 25% against measured oxides. That one was 1.6 to 1.8 times too high for five of nine films with much La or Zr, and only 0.4 to 0.6 of the four highest measured constants, those of Nb₂O₅, SrTa₂O₆, LaLuO₃ and a bismuth borate.", "electronic_dielectric_constant": 3.48, "static_dielectric_constant": 11.1, "mean_born_charges_e": {"Ga": 2.84, "O": -1.91, "Si": 3.17, "Zn": 2.11}}, "run_times": ["r²SCAN+rVV10 relaxation, perturbation theory with a field and Allen–Feldman sums in our DFT code (103 atoms): 612 s on 16 vCPUs (AMD EPYC)."]}